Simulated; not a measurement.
{"formula": "NiCuZn", "space_group": "I4mm", "property": "orbital make-up of the electronic states", "method": {"name": "r²SCAN, with Löwdin's projections of the states", "program": "our DFT code", "known_error": "In our tests on 61 crystals, our DFT code and VASP agreed within 0.05 eV on a centre and 1 point on a share nine times in ten, but another choice of orbitals often changes a share by 10 to 60% of itself, and typically moves a centre by 0.1 eV, or by 0.3 for an early metal's d and 0.7 for a metal's p."}, "notes": ["Our DFT code projects the states on free atoms' orbitals, made orthogonal by Löwdin's method, and our own script averages over energy, so counts and shares are approximate.", "A shell's centre is the mean energy of the middle 80% of its filled states, over all its element's atoms, and its marks are the means around their 10% and 90% points. Its count includes its share of the bonds, so a formally empty shell has one too.", "In our tests against measurement (in arXiv:1505.05245 and arXiv:2007.11150), r²SCAN put the d states of Zn and Cd 1.6 to 3.2 eV too high.", "Energies are from the Fermi level, and states are counted down to −12 eV, or −17 for Zn 3d. A shell may have gaps between its marks, so its centre is a mean and needn't be a level. Weight in a distant band can pull a mark far out, and the centre too.", "Densities of states are of both spins, and are converged to about 5%, except beside narrow peaks and in dips. Those at the Fermi level are averaged over about 0.1 eV, so beside a steep edge they take in its tail."], "caution": "Some of these results are doubtful; see the notes after them.", "structure": {"cell": {"a": 2.638, "c": 10.003}, "sites": [["Ni", "2a", 0, 0, 0], ["Cu", "2a", 0, 0, 0.3378], ["Zn", "2a", 0, 0, 0.6624]], "relaxed_in": "r²SCAN", "starting_structure": "a calculated one from the Alexandria database"}, "values": {"filled_shells": {"Ni 3d": {"electrons_per_atom": 9.0, "centre_eV": -1.64, "lower_mark_eV": -3.6, "upper_mark_eV": -0.7}, "Cu 3d": {"electrons_per_atom": 9.8, "centre_eV": -3.18, "lower_mark_eV": -4.3, "upper_mark_eV": -1.7}, "Zn 3d": {"electrons_per_atom": 10.0, "centre_eV": -7.63, "lower_mark_eV": -8.1, "upper_mark_eV": -6.9}}, "states_at_the_fermi_level_per_eV_per_atom": 0.35, "mean_states_per_eV_per_atom_in_ranges_from_the_fermi_level": {"−1.5 to 0 eV": 1.24, "−0.3 to 0 eV": 0.43, "0 to 0.3 eV": 0.3, "0 to 1.5 eV": 0.33}, "shares_at_the_fermi_level_percent": {"Ni 3d": 49, "Cu 3d": 10, "Zn 3d": 1, "the rest": 40}, "states_at_the_fermi_level_per_eV_per_atom_of_its_element": {"Ni 3d": 0.51, "Cu 3d": 0.1, "Zn 3d": 0.01}}, "ground_state": {"method": "r²SCAN", "program": "our DFT code", "energy_above_hull_meV_per_atom": 64, "magnetic_order": "none"}, "notes_on_the_results": {"notes": ["Within 1.5 eV of the Fermi level the density of states, per eV and atom and averaged over about 0.1 eV, is highest (2.42) at −0.90 eV. It stays above half of that from −1.33 to −0.63 eV. Within 1.5 eV of the Fermi level it is lowest (0.26) at the upper end of that range.", "The rest of the states lies in shells that aren't named, such as most elements' outer s, or in no orbital, as between the atoms. At the Fermi level it is so large that the named shells are a poor description. Most metals' empty p shells aren't projected on, so their neighbours' counts and shares take in part of that weight."]}, "run_times": {"this_property": ["Our DFT code, r²SCAN single point with density of states (3 atoms, 14×14×14 k-mesh, 26×26×26 k-mesh for the density of states): 77 s on 4 vCPUs (Intel Xeon)."]}}